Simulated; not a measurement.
{"formula": "SrCu3As2", "space_group": "C2/m", "property": "Bader charges", "method": {"name": "r²SCAN, with Bader's analysis of the density", "program": "our DFT code", "known_error": "In our tests on over 100 crystals, our DFT code's and VASP's mean charges of an element differed by 0.01 e in the median, and by about 0.3 e at most, in perchlorates, where our DFT code's match a calculation with all the electrons."}, "notes": ["Sites are numbered by element in the order of the structure's list, and are given only where an element's atoms differ by 0.05 e or more.", "A Bader charge is not an oxidation state: in a salt it's usually smaller, and in an alloy it also counts how the atoms share the space.", "Our own script averages the atoms' charges, and gives any maximum of the density on a bond between two like atoms of a non-metal or metalloid to those atoms.", "Electrons between the atoms, as in an electride, count as an atom's unless the density has a maximum there."], "values": {"mean_charges_e": {"Sr": 1.41, "Cu": 0.13, "As": -0.9}, "charges_of_unlike_sites_e": {"As1": -0.93, "As2": -0.86}, "mean_basin_volumes_Å3": {"Sr": 18.8, "Cu": 13.3, "As": 24.3}}, "structure": {"cell": {"a": 15.437, "b": 4.049, "c": 7.522, "beta": 114.1}, "sites": [["Sr", "4i", 0.143, 0, 0.0608], ["Cu", "4i", 0.0481, 0, 0.3973], ["Cu", "4i", 0.3093, 0, 0.5458], ["Cu", "4i", 0.4109, 0, 0.3619], ["As", "4i", 0.1955, 0, 0.69], ["As", "4i", 0.4782, 0, 0.7909]], "relaxed_in": "r²SCAN", "starting_structure": "a calculated one from the Alexandria database"}, "ground_state": {"method": "r²SCAN", "program": "our DFT code", "energy_above_hull_meV_per_atom": 5, "magnetic_order": "none"}, "run_times": {"this_property": ["Our DFT code, r²SCAN single point with Bader charges (12 atoms, 432 k-points): 22 s on 16 vCPUs (AMD EPYC)."]}}